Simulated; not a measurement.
{"series": "ZrO2 with 4 X on cation sites and 2 anion vacancies, in a cell of 32 formula units, as a (111) film at +2% strain", "what_changes": "the element X", "about": "These values are gathered from the members' own records, and the series may have further members that aren't given here. A pair of members is compared in the methods that have both. The methods disagree on it if two put it in opposite orders, each by more than any stated margin, and it's otherwise too close to tell if one is within that margin. Signs are counted likewise. A percentage is null where the mean size is within the margin. Agreement between methods doesn't show that they're right.", "quantities": [{"quantity": "the monoclinic (P2₁/c) phase's energy over that of the polar phase in the film's named orientation, in meV per formula unit"}, {"quantity": "the tetragonal (P4₂/nmc) phase's energy over that of the polar phase in the film's named orientation, in meV per formula unit"}, {"quantity": "the best-oriented polar phase's energy over that of the polar phase in the film's named orientation, in meV per formula unit"}, {"quantity": "the polar phase's gap, in eV", "methods_and_checks": ["DFT, from structures that the learned potential PET-MAD proposed. Each semilocal functional has its own relaxations, and any other method is a single point on those of r²SCAN+rVV10. A film is a bulk cell, strained from its own composition's stress-free polar phase. The gap counts a defect's level. The nearest checks against measurements follow. The HSE06 gap, against a film of Hf0.5Zr0.5O2: 6% too high on 1 value (mark 10%). This met our marks."], "agreement": {"margin": 0.03, "all methods": {"on_each_pair's_order": {"agree": 6, "disagree": 0}}, "r²SCAN against r²SCAN+rVV10": {"on_each_pair's_order": {"agree": 6, "disagree": 0}, "mean_difference": 0.04, "mean_absolute_difference_as_percent_of_the_mean_size": 1.0}, "PBEsol against r²SCAN+rVV10": {"on_each_pair's_order": {"agree": 6, "disagree": 0}, "mean_difference": -0.457, "mean_absolute_difference_as_percent_of_the_mean_size": 11.3}, "HSE06 against r²SCAN+rVV10": {"on_each_pair's_order": {"agree": 6, "disagree": 0}, "mean_difference": 1.1, "mean_absolute_difference_as_percent_of_the_mean_size": 27.2}}}, {"quantity": "the barrier to uniform reversal across the cation planes, in meV per formula unit"}, {"quantity": "the barrier on the lowest free path found, in meV per formula unit"}, {"quantity": "the polarisation that reverses across the cation planes, in μC/cm²", "methods_and_checks": ["DFT, from structures that the learned potential PET-MAD proposed. Each semilocal functional has its own relaxations, and any other method is a single point on those of r²SCAN+rVV10. A film is a bulk cell, strained from its own composition's stress-free polar phase. The nearest checks against measurements follow, for r²SCAN+rVV10. The polarisation by the tetragonal route, against spontaneous ones inferred from Y-doped HfO2 films: 12% off on 3 values (mark 20%). This met our marks. That polarisation, against √3 times the remanent one of (111) HfO2 films with Ce, Y or Zr: 2.1 times as large on 5 values (mark 20%); the changes are 46% off; 2 of 2 go the right way. This missed our marks. A remanent value counts only the part of a film that is polar and switches."], "agreement": {"margin": 0.3, "all methods": {"on_each_pair's_order": {"agree": 0, "disagree": 0, "too_close_to_tell": 1}}, "PBEsol against r²SCAN+rVV10": {"on_each_pair's_order": {"agree": 0, "disagree": 0, "too_close_to_tell": 1}, "mean_difference": -0.85, "mean_absolute_difference_as_percent_of_the_mean_size": 1.0}}}]}